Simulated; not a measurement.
{"formula": "Cs4SnBr6", "space_group": "R-3c", "property": "Bader charges", "method": {"name": "r²SCAN+rVV10, with Bader's analysis of the density", "program": "our DFT code", "known_error": "In our tests on over 100 crystals, our DFT code's and VASP's mean charges of an element differed by 0.01 e in the median, and by about 0.3 e at most, in perchlorates, where our DFT code's match a calculation with all the electrons."}, "notes": ["A Bader charge is not an oxidation state: in a salt it's usually smaller, and in an alloy it also counts how the atoms share the space.", "Our own script averages the atoms' charges, and gives any maximum of the density on a bond between two like atoms of a non-metal or metalloid to those atoms.", "The values leave out spin–orbit coupling.", "The remaining notes are on the crystal's structure and ground state.", "The gap of a halide in r²SCAN+rVV10 is typically 25 to 35% too narrow, by our tests."], "values": {"mean_charges_e": {"Cs": 0.84, "Sn": 1.15, "Br": -0.75}, "mean_basin_volumes_Å3": {"Cs": 39.0, "Sn": 23.2, "Br": 42.6}}, "structure": {"cell": {"a": 13.548, "c": 17.217}, "sites": [["Cs", "6a", 0, 0, 0.25], ["Cs", "18e", 0.3761, 0, 0.25], ["Sn", "6b", 0, 0, 0], ["Br", "36f", 0.0288, 0.193, 0.3992]], "relaxed_in": "r²SCAN+rVV10", "starting_structure": "a calculated one from the Materials Cloud three-dimensional crystals database, as copied in the data set Massive Atomic Diversity"}, "ground_state": {"method": "r²SCAN+rVV10", "program": "our DFT code", "energy_above_hull_meV_per_atom": 0, "magnetic_order": "none"}, "notes_on_the_results": {"notes": ["The basins leave out 5% of the cell, where the density is under 0.001 electrons per bohr³."]}, "run_times": {"this_property": ["Our DFT code, r²SCAN+rVV10 single point with Bader charges (22 atoms, 54 k-points): 23 s on 16 vCPUs (AMD EPYC)."]}}